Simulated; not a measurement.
{"step": "Ru(CO)5* → Ru(CO)4* + CO*", "covered_by": "CO*, 12 in the cell, or 7.5 a nm²", "face": "Ru(0001)", "about": "Part of a network of reactions for the thermal atomic layer deposition of Ru on itself. The slab was cut from the crystal at rev-vdW-DF2's lattice (a = 2.711, c = 4.276 Å), and is 6.4 Å thick, with its lowest 50% of atoms held. In rev-vdW-DF2's tests of this slab with Cl, CO and an adatom, a finer k-mesh than the energies' moved an energy of adsorption by up to 0.01 eV (0.5%), a wider cell (where the site was the same) by 0.01 eV (0.6%), and more held layers by 0.07 eV (3.3%), where the percentages are of those energies' mean size.", "method": "Plane-wave PAW DFT in our DFT code. rev-vdW-DF2 made the structures and vibrations, from starts that learned potentials proposed, and r²SCAN+rVV10, optB88-vdW and RPBE are single points on those structures. optB88-vdW is close kin to rev-vdW-DF2, so their agreement shows little. RPBE has no dispersion, so it binds large fragments too weakly, to the slab and to each other. A star marks what is adsorbed. Energies are electronic, with no zero-point energy unless they say so. PET-MAD ran with D3 dispersion. The slab is Ru100, with its lowest 50 atoms held, in a cell of 1.59 nm² by 25 Å, with a dipole correction. Its k-mesh is 2×2 shifted for structures and 3×3 shifted for energies, which are extrapolated from a Gaussian smearing of 0.2 eV. Each energy had a search for lower electronic states. rev-vdW-DF2's also tested for a magnet, and the other methods have spin only where it found one. In a bond or a structure the slab's atoms are marked (s) and the layer's (l), and z is from the slab's highest atom under the layer alone. Atoms count as bonded within 1.22 times the sum of their covalent radii plus 0.1 Å, and hollows of different stacking aren't told apart. Wavenumbers are with the slab held still, so by the reduced mass the stretch of a bond to one of its atoms is too low, by up to about half where that atom is much the lighter. The layer is held still too, so the stretch of a heavy atom's bond to one of its light atoms can be several times too low. The layer's copies are spectators, and whatever the equation names is added to them. Every structure has that same count, which stay whole on the slab but are arranged anew, and its energy is taken against the layer alone, as its own search arranged it, which needn't be the lowest way. What is added can squeeze the spectators into the rest of a small cell, which can cost more than on a wide face at this coverage. Only a metal atom that is added, bare or in a complex, may bond to spectators, and not if one of its ligands is their like. Any other bond to one counts as another species, and so as another step. Whether such a layer would form, or last at a process's temperature, isn't tested here. Each reactant and product is at its lowest found, in a cell of its own with the whole layer. But Ru(CO)5* was sought by landing the free molecule, so a lower form may lie behind a barrier. A path may pass through such a form, and the values still count from the given one.", "the_layer_alone_in_rev-vdW-DF2": {"copies_by_their_bonds": {"C to 1 Ru": 9, "C to 3 Ru": 3}}, "search": "The learned potential PET-MAD began 18 scans and 40 guesses with the bonds half made, tried tops in 80 further arrangements of the spectators, and refined the lowest. DFT tried 3 of its lowest paths, and a lower one may exist. Moves between sites, of the spectators too, are taken to be faster than the step.", "known_errors": ["Against 15 barriers of small molecules on Ru, Rh, Ir and NiAl, derived from measurements (three are those of functionals that match molecular beams, one of them RPBE), the mean absolute error was 0.41 eV (46% of the mean size) in rev-vdW-DF2, 0.50 (55%) in r²SCAN+rVV10, 0.35 (39%) in optB88-vdW and 0.16 (18%) in RPBE. On average rev-vdW-DF2 put the 7 from the gas 0.56 eV (77%) too low, the 5 splittings on the surface 0.29 eV (31%) too low and the 3 recombinations 0.28 eV (22%) too high. In rev-vdW-DF2, 29 differences between them of over 0.2 eV (0.87 on average) were 58% off, and 86% had the right sign. So rev-vdW-DF2 missed our pass mark (0.2 eV and 25%, with differences under 50% off and 85% right in sign). RPBE met it. Trends between faces are barely tested. No measured case had a halogen, a precursor or a large ligand, or was on Mo or a silicide.", "In all 26 whole reactions that were checked against tabulated enthalpies (of metal halides, carbonyls and RuO₄), all four methods put the way from the gaseous precursor to the film too far uphill, by a mean 1.6 to 1.9 eV a molecule (47% to 57% of the mean size). Their spread doesn't show this error, and how it's shared among the steps is unknown.", "That check is of clean faces. Among spectators only two values were checked, water's binding among O on Ru and CO's barrier to burning among O on Rh (with 0.44 of a layer, against the measured 0.5), and the mean absolute error was 0.18 eV (20% of the mean size) in rev-vdW-DF2, 0.33 (37%) in r²SCAN+rVV10, 0.18 (21%) in optB88-vdW and 0.27 (30%) in RPBE. These are too few for a pass.", "A lower arrangement may exist. A fragment that is no step's reactant has seldom had such a start.", "Of 161 random states and tops on covered faces, a search twice as long from another seed found one lower by over 0.1 eV for 29 (18%), by 1.12 eV at most, and only a higher one for 25. It found one for 1 of the 2 that had none.", "In 14 random cases with no spin in the narrower cells, VASP's r²SCAN+rVV10 gave the saddles' heights over their two ends within 0.008 eV of this program's on average (1.0% of their mean size), and 0.04 eV at worst."], "outcome": "The top is a saddle that was converged on DFT's forces, with a negative curvature along its mode. DFT relaxations from its two sides gave the structures before and after it. Those could stop at 0.05 eV/Å, so either may be a shelf and no true minimum.", "top_above_the_reactants_eV": {"covered": {"optB88-vdW": 0.29, "RPBE": 0.14}, "clean": {"rev-vdW-DF2": 0.04, "r²SCAN+rVV10": 0.08, "optB88-vdW": 0.01, "RPBE": -0.08}}, "top_above_the_free_molecule_eV": {"covered": {"rev-vdW-DF2": -3.28, "r²SCAN+rVV10": -3.77, "optB88-vdW": -3.04, "RPBE": 0.16, "range": "3.93 eV, 153% of their mean size (0.73 eV without RPBE)", "signs": "differ, but only by RPBE's"}, "clean": {"rev-vdW-DF2": -4.51, "r²SCAN+rVV10": -5.23, "optB88-vdW": -4.31, "RPBE": -2.24}}, "rise_of_the_top_from_the_clean_face_eV": {"r²SCAN+rVV10": 1.46, "optB88-vdW": 1.27, "RPBE": 2.39, "signs": "agree"}, "entrance": "PET-MAD pressed the molecule through the layer onto the slab and lifted it off in several ways, and DFT relaxed only the highest point of the lowest one or two, with the height of its centre held and springs that keep its bonds from stretching far, which can raise it. A point whose layer then moved by over 0.8 Å is passed over, so the easiest way in may be lower. It lay 5.9 Å from the slab, and at -0.16 eV against the free molecule in rev-vdW-DF2. So no clear barrier over the gas was seen, but the potential may hide one further in. The layer moved by up to 0.3 Å in that relaxation, so a point further in may lie higher.", "rates": {"about": "By transition-state theory, at kT/h over the highest in free energy of the top and the two sides, with no tunnelling, diffusion or count of equivalent paths. Where two fragments meet, a constant is per site, and is to be multiplied by both coverages. The adsorbate's atoms vibrate harmonically on a rigid slab, with imaginary modes and those under 50 cm⁻¹ raised to that, which understates the entropy of what is loosely bound. They leave out the layer's own vibrations and the entropy of its arrangements. The products apart have no energy here, so no rise to them is counted.", "°C": [200, 300, 400], "forward": {"rev-vdW-DF2_zero_point_change_to_the_top_eV": 0.0, "rev-vdW-DF2_prefactor_over_the_top_at_300_°C_per_s": "3.2e+13", "log10_rate_constant_per_s": {"rev-vdW-DF2": [10.1, 10.8, 11.2], "r²SCAN+rVV10": [6.8, 8.0, 8.9], "optB88-vdW": [10.3, 11.0, 11.4], "RPBE": [11.9, 12.3, 12.5], "range": [5.1, 4.3, 3.6], "range_without_RPBE": [3.5, 3.0, 2.5]}}, "from_the_gas": {"about": "Of an ideal gas that is trapped at every collision, and then either leaves or takes this step, on 15 sites a nm². It assumes a free way to where the path begins, which may be a ready hole in the layer, so the real chance may be orders of magnitude lower.", "collisions_per_site_and_s_at_10_Pa": [5200.0, 4700.0, 4400.0], "log10_chance_per_collision_if_the_way_in_is_free": {"rev-vdW-DF2": [0.0, 0.0, 0.0], "r²SCAN+rVV10": [0.0, 0.0, 0.0], "optB88-vdW": [0.0, 0.0, 0.0], "RPBE": [-9.1, -8.7, -8.4], "range": [9.1, 8.7, 8.4], "range_without_RPBE": [0.0, 0.0, 0.0]}}}, "in_rev-vdW-DF2": {"apart": {"Ru(CO)5*": "Ru to 3 Ru; C to 3 Ru; C to 2 Ru (×2); O to 1 Ru (×2); C to 1 Ru"}, "along_the_path": {"before": {"eV_against_the_top_on_the_structures_mesh": -0.32, "parting_Ru1–O9_Å": 2.22, "bonded": "Ru to 3 Ru; C to 3 Ru (×2); C to 1 Ru"}, "top": {"eV_against_the_top_on_the_structures_mesh": 0.0, "parting_Ru1–O9_Å": 3.2, "bonded": "Ru to 3 Ru; C to 3 Ru; C to 1 Ru; C to 2 Ru"}, "after": {"eV_against_the_top_on_the_structures_mesh": -0.02, "parting_Ru1–O9_Å": 3.32, "bonded": "Ru to 3 Ru; C to 3 Ru; C to 1 Ru; C to 2 Ru"}}, "at_the_top": {"bonds_to_the_slab_Å": {"Ru1–Ru(s)": [2.67, 2.73, 3.0], "C2–Ru(s)": [2.07, 2.09, 2.12], "C6–Ru(s)": [2.05], "C8–Ru(s)": [2.04, 2.06]}, "own_bonds_Å": {"Ru1–O3": 2.28, "Ru1–C4": 1.87, "C4–O5": 1.15, "Ru1–C6": 2.01, "C6–O7": 1.19, "C8–O9": 1.18, "Ru1–C10": 1.93, "C10–O11": 1.14}, "bader_charge_e": -0.65, "bader_charges_e": {"Ru1": 0.73, "C2": 0.48, "O3": -1.05, "C4": 0.97, "O5": -1.06, "C6": 0.73, "O7": -1.08, "C8": 0.69, "O9": -1.06, "C10": 1.04, "O11": -1.05}, "work_function_eV": {"the_layer_alone": 6.45, "with_it": 6.48}, "wavenumbers_cm-1": "52 61 66 78 92 105 110 114 148 187 194 210 255 274 340 347 359 373 384 389 407 411 418 445 461 481 510 548 1474 1725 1754 2008 2063", "to_the_nearest_spectators_Å": ["O5–O(l) 2.84", "C8–C(l) 2.84", "O7–O(l) 2.87"], "structure_Å": "Ru1 0.00 0.00 2.23; C2 0.98 -2.40 1.33; O3 0.89 -2.07 2.52; C4 -1.63 -0.44 3.04; O5 -2.60 -0.65 3.61; C6 -0.57 1.91 1.95; O7 -0.85 2.88 2.57; C8 3.05 0.20 1.54; O9 3.16 0.03 2.70; C10 0.67 0.53 3.96; O11 1.03 0.89 4.99; Ru(s) -1.71 -0.83 -0.10; Ru(s) -0.38 1.46 -0.04; Ru(s) 0.95 -0.86 -0.12; Ru(s) -0.37 -3.25 -0.02; Ru(s) 2.36 -3.23 0.03; Ru(s) 2.37 1.46 0.09; Ru(s) 3.74 -0.86 -0.09; O(l) -4.56 -2.41 2.54; C(l) 2.49 2.98 1.51; O(l) -3.16 4.59 2.55"}}, "notes": ["Where a top lies below the reactants or the products, the barrier is only the rise to the higher of those."], "doubts": ["Some of these results are doubtful; see the notes after them."], "notes_on_the_results": {"doubts": ["Ru(CO)5* has a ligand that touches its Ru only by another atom than the usual C, which is 2.64 Å away.", "In rev-vdW-DF2 1 of 5 starts of Ru(CO)5* didn't stay as they were. The lowest of those became Ru(CO)4* + CO*, 0.31 eV above the given state, which may be short-lived.", "Ru(CO)5* on the clean face has a ligand that touches its Ru only by another atom than the usual C, which is 2.73 Å away.", "Ru(CO)5* on the clean face has a ligand that touches its Ru only by another atom than the usual C, which is 2.76 Å away.", "In rev-vdW-DF2 2 of 4 starts of Ru(CO)5* on the clean face didn't stay as they were. The lowest of those became Ru(CO)3* + 2 CO*, 0.07 eV above the given state, which may be short-lived.", "On PET-MAD 85 of 112 starts of Ru(CO)5* on the clean face broke up, so it may split as it lands. Its state is only the lowest that stayed whole.", "On a rigid slab the saddle has no imaginary mode, so its lowest one is left out of the rates."]}, "run_times": ["a search for a fragment's layers with the learned potential PET-MAD (162 atoms): 6,387 s on 16 vCPUs (Intel Xeon).", "anneals by molecular dynamics, and relaxations with a learned potential, and not DFT (124 atoms): 108 s on one shared H100.", "relaxations with a learned potential, and not DFT (124 atoms): 2 s on one shared H100.", "rev-vdW-DF2 relaxation of a slab in our DFT code, 4 runs (124 atoms): 232 to 694 s each on 16 vCPUs (AMD EPYC).", "rev-vdW-DF2 single point on a slab in our DFT code, with a search for lower electronic states, 3 runs (124 to 135 atoms): 62 to 3,045 s each on 16 vCPUs (AMD EPYC, Intel Xeon).", "a search for a fragment's poses with the learned potential PET-MAD (111 atoms): 2,005 s on 16 vCPUs (AMD EPYC).", "a search for a step's saddles with the learned potential PET-MAD, 2 runs (111 to 135 atoms): 1,500 to 2,557 s each on 16 vCPUs (AMD EPYC).", "a search for a fragment's poses among spectators with the learned potential PET-MAD (135 atoms): 1,766 s on 16 vCPUs (Intel Xeon).", "rev-vdW-DF2 search for a saddle and its ends in our DFT code, with the learned potential PET-MAD choosing the steps (135 atoms): 9,049 s on 16 vCPUs (Intel Xeon).", "r²SCAN+rVV10 single point on a slab in our DFT code, with a search for lower electronic states, 2 runs (124 to 135 atoms): 342 to 419 s each on 16 vCPUs (AMD EPYC).", "optB88-vdW single point on a slab in our DFT code, with a search for lower electronic states, 2 runs (124 to 135 atoms): 107 to 184 s each on 16 vCPUs (AMD EPYC).", "RPBE single point on a slab in our DFT code, with a search for lower electronic states, 2 runs (124 to 135 atoms): 102 to 328 s each on 16 vCPUs (AMD EPYC, Intel Xeon).", "rev-vdW-DF2 force constants of an adsorbate by finite differences in our DFT code, 2 runs (135 atoms): 1,571 to 3,911 s each on 16 vCPUs (AMD EPYC, Intel Xeon)."]}